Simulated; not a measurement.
{"formula": "PaSbS4", "space_group": "C2/m", "property": "electric field gradients and quadrupole couplings", "method": {"name": "r²SCAN+rVV10", "program": "dft", "known_error": "In our tests on 74 crystals, 83 quadrupole couplings of various elements lay typically 10% from the measured ones, and within 25% four times in five, though small ones can be far off."}, "notes": ["The gradients are for atoms at rest. Vzz is the tensor's principal value of largest size. A coupling is the size of eQVzz/h, for the isotope's tabulated quadrupole moment Q (Stone, IAEA, INDC(NDS)-0833, 2021). A site's number counts its element's sites in the structure's order. The gradients are calculated with harder PAW data than usual, which can change the gradients at elements other than Pa by about a tenth.", "Spin–orbit coupling is left out, which can move the gradients at and beside Pa and Sb. In our tests it moved some heavy elements' by next to nothing, and Bi's in Bi₂Se₃ by over half.", "The remaining notes are on the crystal's structure and ground state.", "Few compounds of Pa have been made, so a missing competing phase is likelier than usual.", "Without spin–orbit coupling, a narrow gap in r²SCAN+rVV10 of a compound of Sb, Te, Hg or Tl can be too wide as well as too narrow.", "With spin–orbit coupling a gap in r²SCAN+rVV10 is usually too narrow, so it needn't be nearer the real one than the gap without."], "values": {"sites": {"Pa": {"Vzz_1e21_V_per_m2": 28.1, "asymmetry": 0.13, "Vzz_axis": "at 68° to its shortest bond (to S)"}, "Sb": {"Vzz_1e21_V_per_m2": 5.5, "asymmetry": 0.4, "isotope": "121Sb", "quadrupole_coupling_size_MHz": 72.2, "highest_NQR_line_MHz": 21.0}, "S1": {"Vzz_1e21_V_per_m2": -7.71, "asymmetry": 0.28, "isotope": "33S", "quadrupole_coupling_size_MHz": 12.9, "highest_NQR_line_MHz": 6.55}, "S2": {"Vzz_1e21_V_per_m2": 6.36, "asymmetry": 0.08, "isotope": "33S", "quadrupole_coupling_size_MHz": 10.7, "highest_NQR_line_MHz": 5.34}}}, "structure": {"cell": {"a": 13.418, "b": 4.006, "c": 6.883, "beta": 120.74}, "sites": [["Pa", "2a", 0, 0, 0], ["Sb", "2d", 0, 0.5, 0.5], ["S", "4i", 0.1211, 0, 0.8015], ["S", "4i", 0.3785, 0, 0.7197]], "relaxed_in": "r²SCAN+rVV10", "starting_structure": "a calculated one from the Alexandria database"}, "ground_state": {"method": "r²SCAN+rVV10", "program": "dft", "energy_above_hull_meV_per_atom": 57, "magnetic_order": "none"}, "run_times": {"this_property": ["r²SCAN+rVV10 single point with electric field gradients (6 atoms, 240 k-points, 800 eV cutoff): 2.1 min on 4 vCPUs (Intel Xeon)."]}}